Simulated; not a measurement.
{"material": "amorphous Ge₄₂Sb₇Te₃₀Se₂₁", "family": "selector and phase-change alloys", "design": {"base": "Ge", "second": "Se", "second_percent": 21, "third": "Te", "third_percent": 30, "fourth": "Sb", "fourth_percent": 7}, "nominal_atomic_percent": {"Ge": 42.0, "Sb": 7.0, "Se": 21.0, "Te": 30.0}, "method": "A learned potential (a NEP) cooled 6 melts of about 100 atoms (starting temperature 1200 K) at 0.7 to 2.1 K/ps, under 0.3 GPa, and another, PET-MAD, annealed them. r²SCAN+rVV10 then relaxed each glass's atoms and volume at 0 K. The melts were cooled under a load, which was chosen to bring six trial glasses near their measured densities. So fast a quench leaves more disorder than a real glass has, and the composition may really crystallise or unmix. The cells were relaxed in r²SCAN+rVV10 at one k-point, without spin, first by VASP and then more tightly by our DFT code, which moved a cell's atoms by up to 0.20 Å. The density, the neighbours, the spectrum and HSE06's levels are our DFT code's, of the cells as it left them. The moduli, the formation energy and any dielectric constant are VASP's, of the cells as VASP had left them. A cell counts as relaxed if no force is over 0.15 eV/Å. A learned potential proposes how the ions follow a strain or a field, and directions in which it slides are pinned. That can leave one cell's modulus a fifth too high. The moduli are Voigt's averages, an upper bound. Neighbours are counted within 0.4 Å of the sum of their covalent radii but not across four-membered rings, and their means are over the atoms. The mean bond length averages each kind of bond's median. The formation energy is from the elements' crystals and molecules, whose runs had their own cutoff and k-meshes, with no correction. The electrons' responses are plain r²SCAN's. The spectrum is our DFT code's, of independent electrons on a 2×2×2 mesh, with the empty bands raised by HSE06's shift. Tauc's line is fitted where α is 100,000 to 400,000 per cm. The index is at 1550 nm, from that spectrum alone. The index leaves out the defects' absorption, below the Tauc gap or under 0.25 eV in r²SCAN. A nearly gapless cell's index can be a fifth from the others'. In plain r²SCAN the mean gap of the cells is 0.42 eV at Γ, but 0.27 eV on the spectrum's mesh, so a gap at Γ can overstate a cell's band gap.", "check_against_measurements": {"summary": "Against measurements on chalcogenide films and glasses, this method's mean error, and its root-mean-square error in a change, were: density 3% low and 4% (32 cases, and 1 with no value); Young's modulus 14% low and 20% (32 cases); index 7% high and 11% (18 cases); dielectric constant κ 4% high and 24% (8 cases, and 2 with no value); Tauc gap 22% low and 29% (27 cases). Over amorphous materials of all sorts, they were 1% high and 2% for 50 bond lengths, and 1% high and 13% for 53 coordination numbers. Between like materials the Tauc gap did no better than predicting no change. There were too few cases to judge dielectric constant κ. No formation energy or thermal conductivity was compared. The check didn't have our DFT code's relaxation, spectra and levels, so the errors with those are untested.", "properties": {"density": {"bar": "met", "least_change_taken_as_resolved": "10%"}, "Young's modulus": {"bar": "missed, with an error in a change of 20%, against a bar of 13% and 44% for predicting no change", "least_change_taken_as_resolved": "22%"}, "refractive index": {"bar": "missed, with an error in a change of 11%, against a bar of 3.5% and 22% for predicting no change", "least_change_taken_as_resolved": "13%"}, "mean bond length": {"bar": "missed, with an error in a change of 2.7% among films, against a bar of 2% and 22% for predicting no change", "least_change_taken_as_resolved": "4%"}, "mean coordination number": {"bar": "missed, with an error in a change of 13% (15% among films), against a bar of 10% and 69% for predicting no change", "least_change_taken_as_resolved": "17%"}}, "failed": {"Tauc gap, between like materials": "an error in a change of 29%, against a bar of 9% and 24% for predicting no change"}}, "density_g_per_cm3": {"mean": 5.353, "standard_error": 0.009, "cells": 6}, "youngs_modulus_gpa": null, "refractive_index": {"mean": 4.343, "standard_error": 0.03, "cells": 6}, "tauc_gap_ev": {"mean": 0.601, "standard_error": 0.029, "cells": 6}, "mean_coordination": {"mean": 2.93, "standard_error": 0.024, "cells": 6}, "mean_bond_length_angstrom": {"mean": 2.646, "standard_error": 0.004, "cells": 6}, "formation_energy_ev_per_atom": {"mean": -0.017, "standard_error": 0.002, "cells": 6}, "reuss_lower_bound_on_youngs_modulus_gpa": null, "neighbours": {"Ge": {"Ge": {"number": 0.802, "median_distance_angstrom": 2.552}, "Sb": {"number": 0.123, "median_distance_angstrom": 2.723}, "Se": {"number": 1.056, "median_distance_angstrom": 2.492}, "Te": {"number": 1.5, "median_distance_angstrom": 2.723}}, "Sb": {"Ge": {"number": 0.738, "median_distance_angstrom": 2.723}, "Sb": {"number": 0.238, "median_distance_angstrom": 2.947}, "Se": {"number": 0.786, "median_distance_angstrom": 2.688}, "Te": {"number": 1.524, "median_distance_angstrom": 2.889}}, "Se": {"Ge": {"number": 2.111, "median_distance_angstrom": 2.492}, "Sb": {"number": 0.262, "median_distance_angstrom": 2.688}}, "Te": {"Ge": {"number": 2.1, "median_distance_angstrom": 2.723}, "Sb": {"number": 0.356, "median_distance_angstrom": 2.889}}}, "spectrum": {"note": "Near and below the gap it includes the defect states that so fast a quench leaves. There one cell's transition can dominate, and so coarse a mesh can exaggerate it. Points that those lowest transitions dominate are left out.", "photon_energy_ev": [0.1, 1.1, 1.6, 2.1, 2.6, 3.1, 3.6], "epsilon_2": [0.0, 6.203, 9.7, 12.799, 15.144, 15.664, 15.607]}, "each_cells_hse06_gap_between_levels_at_gamma_ev": [0.825, 0.525, 0.365, 0.783, 0.835, 0.41], "hse06_shift_of_the_spectrum_ev": 0.279, "each_cells_refractive_index": [4.361, 4.39, 4.29, 4.46, 4.311, 4.282], "notes_on_the_results": {"why_null": "Values of youngs_modulus_gpa and reuss_lower_bound_on_youngs_modulus_gpa that aren't known to be sound are left out.", "remarks": ["1 of the 6 melts showed Bragg peaks at first, and ended amorphous only when cooled again, faster.", "Cell 1 gave no response to a field. The electrons didn't reach self-consistency.", "Cell 2 gave no response to a field. As VASP had left it, its gap in r²SCAN is under 0.25 eV on the spectrum's finer mesh, which is too narrow for a finite field, and its response is left out.", "Cell 3 gave no response to a field. As VASP had left it, its gap in r²SCAN is under 0.25 eV, which is too narrow for a finite field.", "HSE06's highest filled and lowest empty levels at Γ may be a defect's.", "HSE06's shift is how much further apart it puts the six levels on each side of the gap, on average, than r²SCAN does.", "Tauc's line is fitted to the cells' mean r²SCAN spectrum of independent electrons, raised by HSE06's shift, where α is 100,000 to 400,000 cm⁻¹.", "The cells that have a spectrum have a mean density of 5.353 g/cm³.", "These cells' mean spectrum absorbs at the index's wavelength (α is about 40,000 cm⁻¹), so that figure is the real part."]}, "run_times": ["melt and quench on a learned NEP in LAMMPS, and an anneal on PET-MAD-S 1.6, 6 runs (99 to 101 atoms): 1,064 to 1,320 s each on 4 vCPUs (AMD EPYC).", "r²SCAN+rVV10 relaxation in our DFT code, 6 runs (99 to 101 atoms): 104 to 235 s each on 8 vCPUs (AMD EPYC).", "r²SCAN optical spectrum and HSE06 levels in our DFT code, 6 runs (99 to 101 atoms): 110 to 294 s each on 16 vCPUs (AMD EPYC, Intel Xeon)."]}